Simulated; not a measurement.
{"formula": "As2O3", "space_group": "P2_1/c", "property": "relaxed structure and ground state", "method": {"name": "vdW-DF-cx", "program": "VASP 6.6.1", "in_general": "The crystal is relaxed with density functional theory in VASP, a plane-wave PAW code, using vdW-DF-cx, a nonlocal van der Waals functional, with spin. DFT starts from a learned potential's guess (PET-MAD or PET-OMat) where that lies near the starting structure, and from the starting structure too where the guess goes far. A few collinear magnetic orders are tried wherever a moment survives, and the relaxation keeps the starting symmetry unless such an order lowers it. All this is at 0 K, for perfectly ordered crystals, without zero-point energy, spin–orbit coupling or a Hubbard U. VASP gives the energies, forces and stresses, and our own optimiser moves the atoms and the cell, with the stress corrected for the finite cutoff."}, "values": {"volume_Å3_per_atom": 15.41, "density_g_per_cm3": 4.26, "formation_energy_eV_per_atom": -1.24, "band_gap_eV": 3.83, "least_direct_gap_eV": 3.89, "magnetic_order": "none"}, "structure": {"cell": {"a": 4.505, "b": 12.731, "c": 6.717, "beta": 126.88}, "sites": [["As", "4e", 0.1388, 0.1485, 0.1356], ["As", "4e", 0.2787, 0.0963, 0.7331], ["O", "4e", 0.0183, 0.598, 0.6689], ["O", "4e", 0.1274, 0.2149, 0.5526], ["O", "4e", 0.3329, 0.6408, 0.4604]], "relaxed_in": "vdW-DF-cx", "starting_structure": "a measured one from the Crystallography Open Database", "before_relaxation": {"space_group": "P2_1/c", "cell": {"a": 4.53, "b": 12.99, "c": 6.698, "beta": 128.56}, "sites": [["As", "4e", 0.1459, 0.1496, 0.1416], ["As", "4e", 0.2846, 0.1017, 0.7423], ["O", "4e", 0.01, 0.6025, 0.6613], ["O", "4e", 0.1271, 0.219, 0.5647], ["O", "4e", 0.3156, 0.6381, 0.4608]]}}, "measured": ["Measured at an unlisted temperature: a = 4.530 Å, b = 12.990 Å, c = 6.698 Å and β = 128.56° (Pertlik, Monatshefte für Chemie - Chemical Monthly, 1978; COD 9009693). The relaxed volume is the same. In the measured cell, the relaxed fractional coordinates put every atom within 0.10 Å of its measured place."], "notes_on_the_results": {"notes": ["Relaxed As₂O₃: space group P2_1/c, 20 atoms in the primitive cell, 15.41 Å³ per atom, 4.26 g/cm³", "Neighbours: As1 has 3 O (2 at 1.82 and 1 at 1.83 Å) [AsO₃ trigonal pyramid]. As2 has 3 O (1 at 1.80, 1 at 1.81 and 1 at 1.82 Å) [AsO₃ trigonal pyramid]. O1 has 2 As at 1.81 and 1.83 Å (122° apart). O2 has 2 As at 1.80 and 1.82 Å (132° apart). O3 has 2 As at 1.82 Å (123° apart).", "The strongest bonds, judged by their lengths, form layers, and the shortest contact between those is As–O at 3.22 Å.", "Formation energy: −1.240 eV per atom, from grey As (space group R-3m) and O₂ molecules.", "Magnetism: no moments survive from a start with parallel spins.", "Band gap (vdW-DF-cx): 3.83 eV, indirect, from a point near k = (0.1, 0.05, 0.01) to a point near k = (0.39, 0, −0.62). The least direct gap is 3.89 eV, at a point near k = (0.32, 0, −0.58). Here k is in the reciprocal axes of the conventional cell."]}, "run_times": {"this_calculation": ["VASP, vdW-DF-cx single point (20 atoms, 16 k-points, spin-polarised, light settings): 2.0 min on 32 vCPUs (Intel Xeon).", "The learned potential PET-OMat, finite-difference Hessian to precondition DFT's relaxation, 2 runs (20 atoms): 13 s each on 4 vCPUs (AMD EPYC).", "VASP, vdW-DF-cx relaxation, 2 runs (20 atoms): 6.2 min (72 k-points, 3 steps) and 6.6 min (16 k-points, 7 steps) on 32 vCPUs (Intel Xeon).", "VASP, vdW-DF-cx single point with band energies (20 atoms, 30 k-points, bands at 153 k-points): 4.9 min on 32 vCPUs (Intel Xeon).", "Together these used 11 vCPU-hours."]}}